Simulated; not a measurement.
{"formula": "SnO2", "space_group": "P4_2/mnm", "property": "point defect", "of": {"defect": "interstitial Cu"}, "method": {"name": "r²SCAN supercell at one k-point, searched from several starting structures in PBEsol, relaxed in VASP, given its energies by single points in our DFT code, corrected for its size, and set against HSE06's band edges, with VASP's changes of energy in a larger supercell of 144 atoms", "program": "VASP 6.6.1 for the supercells' structures, with our DFT code for their energies, our DFT code for the band edges and the permittivity, and pydefect 0.10.1 for the correction", "known_error": "Twenty-nine levels of Ti to Cu, nearly all in tetrahedral semiconductors, were 0.2 eV from measured ones on average, but both in gaps of over 3.5 eV were 0.8 too high; formation energies were 0.5 eV off for Schottky and Frenkel pairs, nearly all in halides, and a like calculation of neutral oxygen vacancies was 0.8 eV off; those tests had no larger supercell. All those tests but the oxygen vacancies' had VASP's energies for the supercells, and not our DFT code's. The cells weren't relaxed again in our DFT code, which would usually change the energies only slightly. A capture's relaxation and emission peak are more sensitive to that."}, "notes": ["Charges from +3 to −1 were calculated, in a supercell of 72 atoms whose images lie 9.5 Å apart. There, at one mean-value k-point, away from Γ, VASP relaxed 14 defect structures with PBEsol, and then, with r²SCAN, the best at each charge that the defect held. A relaxation stops, often at its first step in the second functional, once it is predicted to gain under 4 meV more in the first or 8 meV in the second, and that gain is counted. One that runs out of steps may have up to 50 meV left. The size correction (after Kumagai and Oba) uses a static permittivity of 9.6 to 11.9 by axis.", "The remaining notes are on the crystal's structure and ground state.", "The gap of an oxide of Zn, Cd, In or tetravalent Sn in r²SCAN is often half the real one."], "caution": "Some of these results are doubtful; see the notes after them.", "structure": {"cell": {"a": 4.76, "c": 3.201}, "sites": [["Sn", "2a", 0, 0, 0], ["O", "4f", 0.3059, 0.3059, 0]], "relaxed_in": "r²SCAN", "starting_structure": "a measured one from the Crystallography Open Database"}, "values": {"host_band_gap_eV": 2.84, "stable_charges": [3, 2, 1, 0], "transition_levels": [{"charges": "+3/+2", "above_valence_band_eV": 0.35, "below_conduction_band_eV": 2.49}, {"charges": "+2/+1", "above_valence_band_eV": 2.22, "below_conduction_band_eV": 0.62}, {"charges": "+1/0", "above_valence_band_eV": 2.81, "below_conduction_band_eV": 0.02, "kind": "shallow donor"}], "formation_energy_with_fermi_level_at_valence_band_top_eV": {"+3": null, "+2": -2.32, "+1": -0.1, "0": 2.71}, "formation_energy_with_fermi_level_in_mid_gap_eV": 0.52, "growth_for_these_energies": {"favours_the_defect": "most", "chemical_potentials_from_elements_at_0_K_eV": {"Cu": 0.0}, "in_equilibrium_with": ["elemental Cu"]}, "unpaired_electrons": {"+3": null, "+2": 1, "+1": 0}, "capture_of_a_carrier": {"charge_before": 1, "captures": "hole", "zero_phonon_line_eV": 2.22, "relaxation_energy_eV": 0.9, "mean_phonon_energy_meV": 56, "huang_rhys_factor": 16.2, "classical_barrier_to_nonradiative_capture_eV": 0.48, "emission_peak_if_radiative_eV": 1.32, "emission_width_at_300_K_eV": 0.59}}, "ground_state": {"method": "r²SCAN", "program": "our DFT code", "energy_above_hull_meV_per_atom": 0, "magnetic_order": "none"}, "notes_on_the_results": {"notes": ["Aligned by the mean electrostatic potential, HSE06's valence-band top lies 0.90 eV below r²SCAN's, and its conduction-band bottom 0.15 eV above r²SCAN's, whose gap is 1.80 eV with the supercell's settings. These values leave out spin–orbit coupling, which hardly changes the ground state's gap. Unless it is said below, a deep level stays put while those edges move, so its depth changes by that edge's shift.", "The formation energies and levels are from single points in our DFT code with r²SCAN, at the same k-point, on the structures that VASP relaxed: the perfect cell's and the defect's at charges of +3, +2 and +1. The elements' energies are our DFT code's too, as the chemical potentials are. The structures, the spins, the orbitals that decide which states count, the band masses, the changes in the larger supercell and the relaxation that follows a capture are VASP's. So are r²SCAN's own gap and band edges above, and the energy by which the perfect crystal traps a carrier, which therefore compares only roughly with the energies here. Any other structure's energy is VASP's, plus the two codes' difference at the nearest of those charges.", "With r²SCAN, VASP also relaxed the states that are stable or nearly so in a larger supercell, of 144 atoms whose images lie 13.5 Å apart, and corrected them likewise. That changed their energies by +0.09 eV at +3, +0.03 eV at +2 and +0.02 eV at +1. The results include those changes, while the structures, the relaxation that follows a capture and any other state's energy are the first cell's. Counting from the valence-band top, the first cell alone gave (+3/+2) at 0.42 eV; (+2/+1) at 2.22 eV; (+1/0) shallow, about 0.025 eV from the conduction-band bottom by a hydrogen-like model.", "The level (+1/0) is shallow: no deeper state of its electron was found by a search that began in PBEsol, and a hydrogen-like model with a calculated band mass of 0.22 free-electron masses binds it by roughly 0.025 eV.", "At a charge of +1, it has 4 O at 1.89 to 2.30 Å. At a charge of +2, with one unpaired electron and 62% of the atoms' spin on one Cu, it has 6 O at 1.86 to 2.24 Å. At a charge of +3, with two unpaired electrons and 46% of the atoms' spin on one Cu, it has 6 O at 1.88 to 2.08 Å.", "At a charge of +1 the defect can capture a hole from the valence-band top, which frees 2.22 eV. The atoms then move, by 2.0 amu^½ Å in mass-weighted distance, and give 0.90 eV to phonons, so the emission peaks at 1.32 eV. Of that relaxation, 0.31 eV is the correction for the cell's size, mostly for the ions' polarisation beyond it. The motion and its forces are only those within the cell. By the forces that set off that motion, the phonons' mean energy is 56 meV, and so the Huang–Rhys factor is 16. That makes the band 0.53 eV wide at half its height in the cold, and 0.59 eV at 300 K. The two states' parabolas cross 0.48 eV up, which is the classical barrier to capture without light. Any error in HSE06's gap passes into these energies. Stiff modes rule the phonons' mean energy, so the Huang–Rhys factor is a lower bound. This isn't the light of a transition within Cu's own d or f shells, which wasn't calculated. The hole is taken from its band's edge, though by this method it first traps itself in this crystal, by 0.19 eV, which would lower the zero-phonon line by as much. In our tests in GaN, this method's emission peaks were 0.15 to 0.9 eV too low.", "Where Cu has a partly filled d or f shell, its levels are less sure, since r²SCAN misplaces such a shell. The spin isn't settled, since in the first supercell, with no unpaired electrons the charge of +3 lies only about 0.13 eV higher than with two.", "With the Fermi level less than 1.16 eV above the valence-band top its energy is below zero, so it would form until it had pushed the Fermi level back.", "The size correction reaches 2.0 eV in the first supercell, so the energy at a charge of +3 is less sure. The level (+3/+2) lies inside r²SCAN's own valence band, and would leave the gap if it moved with that edge to HSE06's. By this method, the last hole at a charge of +3 is bound hardly more deeply, if at all, than one that traps itself in the perfect crystal, which gains 0.19 eV with its self-interaction avoided. So it may belong or pass to the host, and that charge may not be stable. Each charge's spin was chosen at a k-point that splits degenerate levels, and in PBEsol unless another came close there, so a higher one may be the true one. Only its likeliest places were calculated, so a lower one may have been missed. Only the nearest neighbours are listed, so longer bonds may be left out. HSE06 often makes so wide a gap too narrow, by a few tenths of an eV or, in the widest, by over 2 eV, so levels may lie further from one edge or both than is given, and one just inside the true gap may be missed. The edges' error also passes into the formation energies of charged states, and of those with a shallow or localised carrier.", "The functionals r²SCAN and HSE06 agree that this defect can turn positive (a donor level), but not on its charges: in r²SCAN it is stable at a charge of +3, +2, +1 and 0; in HSE06 at +2, +1 and 0. A level counts here however deep it is, and needn't dope the crystal. The defect has no settled list of charges in DD-RSH-CAM. Of the levels that can be compared, (+3/+2) differs most: r²SCAN and DD-RSH-CAM put it 12% and 7% of the way up their gaps, and differ by 5% of the gap. Levels that aren't settled in DD-RSH-CAM are left out of this comparison, and the functionals may differ more on those. These results aren't independent: each hybrid starts from r²SCAN's structures and spins and tries no other charge, and r²SCAN takes HSE06's band edges. The programs differ too, since r²SCAN's energies are our DFT code's and a hybrid's are VASP's, which can account for part of any disagreement. In r²SCAN, the two programs put this defect's levels up to 0.05 eV apart, or 1.8% of the gap.", "This study doesn't settle the formation energy at a charge of +3, so no value is given for it."]}, "run_times": {"this_property": ["Our DFT code, r²SCAN single point, 5 runs: from 2 s (6 atoms, 175 k-points) to 81 s (73 atoms, 1 k-point, spin-polarised, charged cell) on 4 vCPUs, summing to 2.8 min.", "Our DFT code, HSE06 single point (6 atoms, 175 k-points): 9 s on 16 vCPUs (AMD EPYC).", "Our DFT code, r²SCAN single point with band energies (6 atoms, 250 k-points, bands at 4 k-points): 5 s on 4 vCPUs (AMD EPYC).", "Our DFT code, r²SCAN DFPT Γ-point phonons, permittivity and Born charges with their ground state (6 atoms, 192 k-points, further k-points of its own for the field's response): 4 s on one H100 GPU.", "pydefect, finite-size charge corrections, 23 runs: 2 to 3 s each on 4 vCPUs (AMD EPYC), summing to 54 s.", "Its runs, timed or not, include those on the perfect crystal, and any on an element, but not those behind its hull of competing phases."]}}